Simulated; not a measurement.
{"formula": "Ba2CuMgV2F14", "space_group": "C2/c", "property": "orbital make-up of the electronic states", "method": {"name": "r²SCAN+U (U = 1 eV on V), with Löwdin's projections of the states", "program": "our DFT code", "known_error": "In our tests on eleven compounds of Cr to Ni, VASP's U, which acts on other orbitals than our DFT code's, gave the d states 1 to 9 points more of the valence edge, in one made the lowest empty state another band's, and moved the d states' centre up by up to 0.4 eV and the anion's p down by up to 0.6 in the five where those were compared, while another choice of orbitals often changes a share by 10 to 60% of itself."}, "notes": ["Our DFT code projects the states on free atoms' orbitals, made orthogonal by Löwdin's method, and our own script averages over energy, so counts and shares are approximate.", "A shell's centre is the mean energy of the middle 80% of its filled states, over all its element's atoms, and its marks are the means around their 10% and 90% points. Its count includes its share of the bonds, so a formally empty shell has one too.", "What a shell has below the lowest energy that is counted, as in the 2s bands of N, O and F, is left out, so its count can be short.", "Energies are from the valence-band top, and states are counted down to −12 eV, or −17 for Ba 5p. A shell may have gaps between its marks, so its centre is a mean and needn't be a level. Weight in a distant band can pull a mark far out, and the centre too.", "The U lowers the filled states of the shell that it acts on and raises the empty ones, so these figures depend on its size.", "The shares of the highest filled and the lowest empty state are means over any states that are degenerate with them. Those within 0.3 eV can differ, since a flatter band nearby can outweigh that state.", "The rest of the states lies in shells that aren't named, such as most elements' outer s, or in no orbital, as between the atoms. Most metals' empty p shells aren't projected on, so their neighbours' counts and shares take in part of that weight.", "The empty d shell of Ba is projected on for the shares, and not for the counts.", "The d shell of Ba is wide enough to take in part of the neighbours' states, so its weight in the filled states can be too high.", "These states are calculated without spin–orbit coupling, which would split Ba 5p.", "The remaining notes are on the crystal's structure and ground state.", "r²SCAN+U can choose the wrong magnetic order, or give one to a crystal that really has none."], "caution": "The crystal's structure or ground state is in some doubt; see the notes after the results.", "values": {"filled_shells": {"Ba 5p": {"electrons_per_atom": 6.0, "centre_eV": -11.42, "lower_mark_eV": -11.5, "upper_mark_eV": -10.1}, "Cu 3d": {"electrons_per_atom": 9.2, "centre_eV": -2.42, "lower_mark_eV": -5.5, "upper_mark_eV": -1.3}, "V 3d": {"electrons_per_atom": 2.9, "centre_eV": -2.41, "lower_mark_eV": -6.1, "upper_mark_eV": 0.0}, "F 2p": {"electrons_per_atom": 5.7, "centre_eV": -4.74, "lower_mark_eV": -6.2, "upper_mark_eV": -3.5}}, "shares_within_0.3_eV_of_the_valence_band_top_percent": {"V 3d": 80, "F 2p": 17, "Cu 3d": 2, "the rest": 2}, "shares_within_0.3_eV_of_the_conduction_band_bottom_percent": {"Cu 3d": 71, "F 2p": 21, "V 3d": 5, "the rest": 3}, "shares_of_the_highest_filled_state_percent": {"V 3d": 78, "F 2p": 18, "Cu 3d": 2, "the rest": 1}, "shares_of_the_lowest_empty_state_percent": {"Cu 3d": 71, "F 2p": 21, "V 3d": 5, "Ba 5d": 1, "the rest": 3}, "other_spins_edge_below_the_valence_band_top_eV": 1.64, "other_spins_edge_above_the_conduction_band_bottom_eV": 2.05, "top_and_bottom_have_opposite_spins": false}, "structure": {"cell": {"a": 13.941, "b": 5.202, "c": 14.52, "beta": 92.05}, "sites": [["Ba", "8f", 0.1844, 0.4289, 0.1223], ["Cu", "4a", 0, 0, 0], ["Mg", "4e", 0, 0.9441, 0.25], ["V", "8f", 0.1186, 0.486, 0.3733], ["F", "8f", 0.0044, 0.3835, 0.6633], ["F", "8f", 0.0491, 0.0663, 0.123], ["F", "8f", 0.0767, 0.3042, 0.4862], ["F", "8f", 0.1077, 0.198, 0.2897], ["F", "8f", 0.1391, 0.22, 0.9529], ["F", "8f", 0.1684, 0.2972, 0.7738], ["F", "8f", 0.2533, 0.1013, 0.5919]], "relaxed_in": "r²SCAN+U (U = 1 eV on V)", "starting_structure": "a calculated one from the Materials Project"}, "ground_state": {"method": "r²SCAN+U", "program": "our DFT code", "energy_above_hull_meV_per_atom": 26, "magnetic_order": "ferrimagnetic", "kind_of_order_is_decided_in_this_method": false}, "notes_on_the_results": {"notes": ["The highest energy at which Ba 5p holds most of the states is −11.28 eV, and the next band begins 4.30 eV above that.", "The remaining notes are on the crystal's structure and ground state.", "The magnetic order is undecided, since the lowest states are too close to rank with confidence.", "The electrons with a U may settle in several states, and this is the lowest that a search found in this cell.", "The crystal has moments on Cu, which has no U, and in our tests on such compounds the gap in r²SCAN+U was typically a third of HSE06's."]}, "run_times": {"this_property": ["Our DFT code, r²SCAN+U single point with density of states, 2 runs (40 atoms, 108 k-points, 576-point k-mesh for the density of states, spin-polarised): 6.5 to 7.1 min each on 16 vCPUs (AMD EPYC).", "Of these, the runs added for the analysis of the shells (methods run: r²SCAN+U) used 1.9 vCPU-hours.", "Of these, the runs added for the analysis of the band edges (methods run: r²SCAN+U) used 1.7 vCPU-hours.", "A calculation may also rest on runs that weren't added for it."]}}